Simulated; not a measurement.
{"formula": "AgCl", "space_group": "Fm-3m", "property": "the electronic and static permittivities, Born charges and optical vibrations at Γ", "method": {"name": "the dielectric response, starting from the crystal as relaxed in RPBE", "program": "our DFT code", "run_in": "RPBE", "as_run": ["Our DFT code calculated the response to a field and the vibrations at Γ by perturbation theory in RPBE, for the relaxed crystal."], "by_quantity": ["birefringence: RPBE, of the electrons alone, at long wavelengths; in size", "refractive index: RPBE, of the electrons alone, at long wavelengths"], "in_general": "Perturbation theory gives the electronic permittivity and, except in most magnets, the Born charges. Where it can't take the ground state's functional, another stands in. Harmonic vibrations give the ions' part. Against measurements, r²SCAN's electronic permittivity was typically 5% off (HSE06's 2%), at worst 31% high or 66% low, and the top frequency 3%. Across 120 crystals, r²SCAN's static permittivity was typically 4% off below 20, and 21% above. Our DFT code gives the electrons' response and force constants. A repeat uses VASP. Our own scripts take slopes where runs give only forces or Berry phases, impose symmetry and sum rules, find the modes, and apply Gonze and Lee's formulas."}, "notes": ["Our DFT code calculated the response to a field and the vibrations at Γ by perturbation theory in RPBE, for the relaxed crystal."], "values": {"electronic_permittivity": 4.53, "static_permittivity": 26.8, "refractive_index": 2.128, "birefringence": 0, "lowest_optical_vibration_at_Γ_in_cm⁻¹": 62, "highest_vibration_at_Γ_without_the_longitudinal_shift_in_cm⁻¹": 62, "highest_vibration_at_Γ_with_the_longitudinal_shift_in_cm⁻¹": 150}, "structure": {"cell": {"a": 5.768}, "sites": [["Ag", "4a", 0, 0, 0], ["Cl", "4b", 0.5, 0.5, 0.5]], "relaxed_in": "RPBE", "starting_structure": "a measured one from the Crystallography Open Database"}, "notes_on_the_results": {"notes": ["Electronic permittivity ε∞, with the ions held: 4.53. Well below the gap and above the vibrations, the mean gives a refractive index of 2.128.", "Born charges in e, as means over directions: Ag +1.48, Cl −1.48.", "Static permittivity, with the ions free and the cell held: 26.8. The ions' part comes from the vibration at 62 cm⁻¹, whose kinetic energy is 75% Cl and 25% Ag.", "Optical vibrations at Γ, without the longitudinal shift, in cm⁻¹: 62* (×3). Those marked * are infrared-active. With the field that a long polar wave brings, the highest frequency in any direction is 150 cm⁻¹."]}, "run_times": {"this_calculation": ["Our DFT code, RPBE DFPT Γ-point phonons, permittivity and Born charges with their ground state (2 atoms, 7×7×7 k-mesh, 8×8×8 k-mesh for the field's response in a reduced basis): 25 s on 4 vCPUs (Intel Xeon)."]}}